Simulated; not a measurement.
{"formula": "CaAu2Ga2", "space_group": "P4/nmm", "property": "electric field gradients and quadrupole couplings", "method": {"name": "r²SCAN", "program": "dft", "known_error": "These runs use's own PAW data, which differ from the ground state's."}, "notes": ["The gradients are for atoms at rest. Vzz is the tensor's principal value of largest size. A coupling is the size of eQVzz/h, for the isotope's tabulated quadrupole moment Q (Stone, IAEA, INDC(NDS)-0833, 2021). A site's number counts its element's sites in the structure's order.", "Spin–orbit coupling is left out, which can move the gradients at and beside Au. In our tests it moved some heavy elements' by next to nothing, and Bi's in Bi₂Se₃ by over half."], "caution": "Some of these results are doubtful; see the notes after them.", "values": {"sites": {"Ca": {"Vzz_1e21_V_per_m2": 0.83, "asymmetry": 0.0, "isotope": "43Ca", "quadrupole_coupling_size_MHz": 0.823, "highest_NQR_line_MHz": 0.176}, "Au1": {"Vzz_1e21_V_per_m2": 3.82, "asymmetry": 0.0, "Vzz_axis": "along c", "isotope": "197Au", "quadrupole_coupling_size_MHz": 50.5, "highest_NQR_line_MHz": 25.3}, "Au2": {"Vzz_1e21_V_per_m2": -2.28, "asymmetry": 0.0, "Vzz_axis": "along c (towards a neighbouring Ga)", "isotope": "197Au", "quadrupole_coupling_size_MHz": 30.2, "highest_NQR_line_MHz": 15.1}, "Ga1": {"Vzz_1e21_V_per_m2": -3.24, "asymmetry": 0.0, "isotope": "69Ga", "quadrupole_coupling_size_MHz": 13.4, "highest_NQR_line_MHz": 6.69}, "Ga2": {"Vzz_1e21_V_per_m2": -1.53, "asymmetry": 0.0, "isotope": "69Ga", "quadrupole_coupling_size_MHz": 6.33, "highest_NQR_line_MHz": 3.16}}}, "structure": {"origin_choice": 2, "cell": {"a": 4.36, "c": 10.658}, "sites": [["Ca", "2c", 0.25, 0.25, 0.2498], ["Au", "2a", 0.75, 0.25, 0], ["Au", "2c", 0.25, 0.25, 0.6341], ["Ga", "2b", 0.75, 0.25, 0.5], ["Ga", "2c", 0.25, 0.25, 0.8694]], "relaxed_in": "r²SCAN", "starting_structure": "a calculated one from the Alexandria database"}, "ground_state": {"method": "r²SCAN", "program": "dft", "energy_above_hull_meV_per_atom": 0, "magnetic_order": "none"}, "notes_on_the_results": {"notes": ["At Au2, a coarser mesh of k-points changes the gradient by 14%.", "By Löwdin's projections in the DFT code, Au1's d orbitals hold 9.61 electrons, and dxy + dx²−y² − (dxz + dyz)/2 − dz² is 0.00, with z along the axis of Vzz; Au2's d orbitals hold 9.56 electrons, and dxy + dx²−y² − (dxz + dyz)/2 − dz² is −0.01, with z along the axis of Vzz. These counts move charge from anions to cations, so they compare only between sites with like neighbours, and to about 0.03 electron. A positive imbalance makes Vzz more positive, but uneven p orbitals, which aren't counted, often outweigh it.", "The gradient at Au1 and Au2 is less sure than the known error says. Those of linear gold(I) were 11 to 38% too small, and those of square-planar gold(III) up to 1.9 mm/s off, most of all where the measured one is near zero.", "At Ca, Ga1 and Ga2, a coarser mesh of k-points may change the gradient by up to a quarter, or by 0.04 × 10²¹ V/m² where it is small."]}, "run_times": {"this_property": ["r²SCAN single point with electric field gradients (10 atoms, 1,960 k-points): 83 s on 4 vCPUs (Intel Xeon).", "r²SCAN single point with electric field gradients on a coarser k-mesh as a check (10 atoms, 968 k-points): 53 s on 4 vCPUs (Intel Xeon).", "r²SCAN single point (10 atoms, 432 k-points): 26 s on 4 vCPUs (AMD EPYC).", "Together these used 11 vCPU-minutes."]}}